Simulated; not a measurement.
{"formula": "BaPdInGa", "space_group": "R3m", "property": "relaxed structure and formation energy", "method": {"name": "r²SCAN", "program": "dft", "known_error": "On alloys and other crystals with few anions or none in our tests, it missed measured formation enthalpies by 0.05 eV per atom and volumes by 1.5% on average. Its competing phases and elements may have used any of our builds. Put on one zero, their energies agreed within 0.13 meV per atom in nine of ten, but about one magnetic run in fifty ended in another state."}, "notes": ["A learned potential took the relaxation's first steps, and DFT finished it. No distortion of lower symmetry was looked for, except any that an order of spins or orbitals brings, so the crystal may be unstable against one.", "The hull is built from a list of measured and predicted phases of these elements, in the same method. Most of those were relaxed by a learned potential and then loosely by DFT, which in a few left the potential's cell as it was.", "In our tests the cohesive energies of 22 transition metals missed by 0.4 eV per atom on average, and a compound carries its elements' errors in proportion.", "The states at the Fermi level are averaged over about 0.1 eV.", "Our list of phases has no other structure of this formula, so none was compared."], "values": {"formation_energy_eV_per_atom": -0.608, "energy_above_hull_meV_per_atom": 100, "cohesive_energy_eV_per_atom": 3.45, "band_gap_eV": 0.0, "states_at_fermi_level_per_eV_per_atom": 0.76, "unenhanced_sommerfeld_coefficient_mJ_per_K2_per_mol_of_atoms": 1.79, "density_g_per_cm3": 6.58, "volume_Å3_per_atom": 27.0, "magnetic_order": "none", "dimensions_of_bonding": 3, "is_polar": true, "nearest_neighbours_Å": {"Pd–Ga": 2.61, "Pd–In": 2.82, "Ba–Ga": 3.51}, "neighbours": {"Ba": "3 Ga at 3.51 Å, 4 Pd (1 at 3.58 and 3 at 3.65 Å) and 4 In (3 at 3.60 and 1 at 3.64 Å)", "Pd": "3 Ga at 2.61 Å, 3 In at 2.82 Å and 4 Ba (1 at 3.58 and 3 at 3.65 Å)", "In": "3 Pd at 2.82 Å, 3 Ga at 2.91 Å and 4 Ba (3 at 3.60 and 1 at 3.64 Å)", "Ga": "3 Pd at 2.61 Å, 3 In at 2.91 Å and 3 Ba at 3.51 Å"}, "lowest_mixture_of_other_formulas": [{"formula": "BaPd2Ga2", "space_group": "P2_1/c", "share_of_atoms": 0.625, "formation_energy_eV_per_atom": -0.739, "structure_is_by_analogy": true}, {"formula": "BaIn2", "space_group": "Imma", "share_of_atoms": 0.375, "formation_energy_eV_per_atom": -0.655, "structure_is_from": "the Materials Project"}], "energy_above_that_mixture_meV_per_atom": 100}, "structure": {"cell": {"a": 4.511, "c": 18.39}, "sites": [["Ba", "3a", 0, 0, 0], ["Pd", "3a", 0, 0, 0.1944], ["In", "3a", 0, 0, 0.8018], ["Ga", "3a", 0, 0, 0.5388]], "relaxed_in": "r²SCAN", "before_relaxation": {"source": "a calculated one from the Alexandria database", "space_group": "R3m", "cell": {"a": 4.533, "c": 18.62}, "sites": [["Ba", "3a", 0, 0, 0], ["Pd", "3a", 0, 0, 0.1956], ["In", "3a", 0, 0, 0.8], ["Ga", "3a", 0, 0, 0.5417]]}}, "notes_on_the_results": {"notes": ["The formation energy is relative to bcc Ba, fcc Pd (ferromagnetic in r²SCAN, unlike the real metal; the moments lower that metal by about 10 meV per Pd atom), tetragonal In and α-Ga.", "No moments survive from a start with parallel spins. The first, coarse run had moments, which died in the relaxation."]}, "run_times": {"relaxation_and_ground_state": ["The learned potential PET-MAD, first guess at the structure, which DFT may not use (4 atoms): 14 s on 4 vCPUs (AMD EPYC).", "r²SCAN single point, 3 runs (4 atoms): from 9 s (320 k-points, light settings) to 16 s (320 k-points, spin-polarised, light settings) on 4 vCPUs (Intel Xeon), summing to 35 s.", "r²SCAN relaxation, 2 runs (4 atoms, 392 k-points, spin-polarised, 5 steps): 34 to 39 s each on 4 vCPUs (Intel Xeon).", "r²SCAN relaxation (4 atoms, 2,646 k-points, 5 steps): 20 s on 16 vCPUs (Intel Xeon).", "r²SCAN single point with band energies (4 atoms, 500 k-points, bands at 213 k-points): 15 s on 4 vCPUs (Intel Xeon).", "Together these used 14 vCPU-minutes."]}}